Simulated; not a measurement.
{"title": "Cu dissolved in Ti₅Si₃", "series": ["Cu in silicides, between the sites", "Cu in silicides, on a metal's site", "Cu in silicides, on a non-metal's site", "Guests in Ti₅Si₃, between the sites", "Guests in Ti₅Si₃, on the Si site", "Guests in Ti₅Si₃, on the Ti site"], "method": "Plane-wave PAW DFT in our DFT code, in a neutral periodic cell of the ideal crystal, of fixed size, at 0 K, with no zero-point energy or spin–orbit coupling. The learned potential PET-OMat-S 1.0 proposed starting structures, and gives none of the values. r²SCAN relaxed them with quicker settings: a 2×2×2 k-mesh, a smearing of 0.2 eV, coarser grids, larger cores for a host's late metals, and plane waves that fade out around 390 eV. r²SCAN's energies are single points at those structures, on a 5×5×5 mesh (interpolated from a coarser one) with that cutoff at 450 eV and a search for lower electronic and magnetic states, and are extrapolated from a smearing of 0.1 eV to none. PBEsol, RPBE and optB86b-vdW gave single points on the coarse mesh, with spin only where r²SCAN has moments and with those structures stretched to each one's own lattice, and take r²SCAN's correction for the mesh.", "definitions": "A solution energy is that of putting one guest atom in the crystal, and is positive where that costs energy. The guest comes from face-centred cubic Cu. A removed host atom goes to a reservoir at either of two limits. Each is where the host meets that pure element (hexagonal close-packed Ti; diamond-cubic Si) or, if that comes first, where the other element's vacancies cost nothing. Each method has its own limits, which are named as in r²SCAN. These are outer bounds, which ignore antisites, the host's other compounds and any that the guest would form. A relaxation volume is by how much the defect would swell the crystal at a fixed shape (which the bulk modulus also assumes), from the cell's pressure. The strain energy is roughly what that swelling would take off the solution energy, and hasn't been taken off. A route's highest saddle includes the making of any vacancy, and so is its activation energy in equilibrium, along its easiest direction. Routes and sites that aren't listed aren't compared, and may be lower.", "known_errors": "These solution energies haven't been checked against measurements. Interstitials' barriers in compounds haven't been checked against measurements. In compounds, activation energies were on average 51% off the measured ones, and 9 of 10 were too high. That misses our mark for the values. In tests, a final mesh 1.6 times as dense moved 9 solution energies by 0.03 eV on average (0.9% of their size, and 0.06 eV at most). Cells of twice the size moved 15 solution energies by 0.05 eV on average (1.4% of their size, and 0.19 eV at most). VASP in our DFT code's place moved 9 solution energies by 0.01 eV on average (0.3% of their size, and 0.03 eV at most).", "host": {"name": "Ti₅Si₃", "structure": "Mn₅Si₃ type", "space_group": "P6_3/mcm (193)", "r²SCAN lattice constants, Å": [7.444, 7.444, 5.113], "r²SCAN bulk modulus, GPa": 148, "supercell": "144 sites, at least 12.89 Å from their images", "formation energy, eV per atom": {"r²SCAN": -0.81, "PBEsol": -0.84, "RPBE": -0.75, "optB86b-vdW": -0.78}, "r²SCAN chemical potentials, in eV from the pure elements'": {"Ti-rich": {"Ti": 0.0, "Si": -2.17}, "Si-rich": {"Ti": -1.3, "Si": 0.0}}}, "sites": {"on the Ti site": {"solution energy, eV": {"against pure Ti": {"r²SCAN": 1.75, "PBEsol": 1.67, "RPBE": 1.61, "optB86b-vdW": 1.68}, "Ti-rich": {"r²SCAN": 1.75, "PBEsol": 1.67, "RPBE": 1.61, "optB86b-vdW": 1.68}, "Si-rich": {"r²SCAN": 0.45, "PBEsol": 0.33, "RPBE": 0.41, "optB86b-vdW": 0.44}}, "agreement": "r²SCAN, PBEsol, RPBE and optB86b-vdW put its value against pure Ti from 1.61 to 1.75 eV, a spread of 8% of r²SCAN's value.", "in r²SCAN": {"guest's nearest atoms' distances, Å": {"Ti": [2.56, 2.56, 3.12, 3.12, 3.12, 3.12, 3.13, 3.13], "Si": [2.6, 2.6, 2.6, 2.6, 2.6, 2.6]}, "guest's moment, μB": 0.01, "relaxation volume, Å³": -4.5, "those distances in the perfect crystal, Å": {"Ti": [2.56, 2.56, 3.12, 3.12, 3.12, 3.12, 3.12, 3.12], "Si": [2.63, 2.63, 2.63, 2.63, 2.63, 2.63]}, "guest's distance from the site, Å": 0.0, "largest move of a host atom, Å": 0.03, "strain energy of the fixed cell, eV": 0.0, "atoms around the guest (x y z from it, Å)": "Ti 0.00 0.00 2.56; Ti 0.00 0.00 -2.56; Si 2.25 -0.38 -1.26; Si -1.46 -1.75 -1.26; Si -2.25 -0.38 1.25; Si 1.45 -1.75 1.26; Si 0.79 2.14 1.25; Si -0.79 2.14 -1.25; Ti 0.93 -2.68 -1.29; Ti 2.79 0.54 1.29; Ti -0.93 -2.68 1.29; Ti 1.86 2.15 -1.29; Ti -2.80 0.54 -1.29; Ti -1.86 2.15 1.29", "each Wyckoff site's energy over the lowest, with the quicker settings, eV": [["4d", 0.0], ["6g", 0.31]]}}, "on the Si site": {"solution energy, eV": {"against pure Si": {"r²SCAN": 2.21, "PBEsol": 2.3, "RPBE": 2.05, "optB86b-vdW": 2.13}, "Ti-rich": {"r²SCAN": 0.04, "PBEsol": 0.06, "RPBE": 0.05, "optB86b-vdW": 0.06}, "Si-rich": {"r²SCAN": 2.21, "PBEsol": 2.3, "RPBE": 2.05, "optB86b-vdW": 2.13}}, "agreement": "r²SCAN, PBEsol, RPBE and optB86b-vdW put its value against pure Si from 2.05 to 2.30 eV, a spread of 11% of r²SCAN's value.", "in r²SCAN": {"guest's nearest atoms' distances, Å": {"Ti": [2.57, 2.57, 2.61, 2.61, 2.61, 2.61, 2.71, 2.78, 2.78], "Si": [2.99, 2.99]}, "guest's moment, μB": 0.0, "relaxation volume, Å³": -0.1, "those distances in the perfect crystal, Å": {"Ti": [2.56, 2.56, 2.63, 2.63, 2.63, 2.63, 2.66, 2.77, 2.77], "Si": [3.02, 3.02]}, "guest's distance from the site, Å": 0.02, "largest move of a host atom, Å": 0.06, "strain energy of the fixed cell, eV": 0.0, "atoms around the guest (x y z from it, Å)": "Ti 2.39 -0.95 0.00; Ti -0.37 -2.55 0.00; Ti -2.25 -0.38 -1.28; Ti 1.45 1.75 1.28; Ti 1.45 1.75 -1.28; Ti -2.25 -0.38 1.28; Ti -1.35 2.34 0.00; Ti 0.53 -0.92 -2.56; Ti 0.53 -0.92 2.56; Si -0.80 1.38 -2.53; Si -0.80 1.38 2.53"}}, "added, as an interstitial": {"solution energy, eV": {"r²SCAN": 1.38, "PBEsol": 1.26, "RPBE": 1.31, "optB86b-vdW": 1.19}, "agreement": "r²SCAN, PBEsol, RPBE and optB86b-vdW put it from 1.19 to 1.38 eV, a spread of 14% of r²SCAN's value.", "in r²SCAN": {"form": "The guest lies off the sites, 2.13 Å from the nearest.", "guest's nearest atoms' distances, Å": {"Ti": [2.38, 2.4, 2.4, 2.48, 2.48, 2.51], "Si": [2.98, 3.09]}, "guest's moment, μB": 0.0, "relaxation volume, Å³": 12.2, "atoms around the guest (x y z from it, Å)": "Ti -0.93 1.62 1.47; Ti -1.94 -0.17 -1.40; Ti 1.12 1.60 -1.40; Ti -0.89 -1.87 1.37; Ti 2.06 -0.16 1.37; Ti 1.06 -1.84 -1.33; Si -1.36 2.35 -1.23; Si -2.81 -0.14 1.27; Si 1.53 2.37 1.27; Si -1.38 -2.67 -1.25; Si 3.00 -0.14 -1.25; Si 1.55 -2.68 1.28", "strain energy of the fixed cell, eV": 0.03}}}, "compared": {"Ti-rich": {"lowest of these sites": {"r²SCAN": "Si site", "PBEsol": "Si site", "RPBE": "Si site", "optB86b-vdW": "Si site"}, "each route's highest saddle over the guest on its lowest site, eV": {"as an interstitial": {"r²SCAN": 1.5, "PBEsol": 1.4, "RPBE": 1.51, "optB86b-vdW": 1.34}, "by Ti vacancies": {"r²SCAN": 6.96, "PBEsol": 6.93, "RPBE": 6.43, "optB86b-vdW": 6.69}}, "lowest of these routes": {"r²SCAN": "as an interstitial", "PBEsol": "as an interstitial", "RPBE": "as an interstitial", "optB86b-vdW": "as an interstitial"}}, "Si-rich": {"lowest of these sites": {"r²SCAN": "Ti site", "PBEsol": "Ti site", "RPBE": "Ti site", "optB86b-vdW": "Ti site"}, "each route's highest saddle over the guest on its lowest site, eV": {"as an interstitial": {"r²SCAN": 1.08, "PBEsol": 1.13, "RPBE": 1.16, "optB86b-vdW": 0.96}, "by Ti vacancies": {"r²SCAN": 3.93, "PBEsol": 3.98, "RPBE": 3.67, "optB86b-vdW": 3.83}}, "lowest of these routes": {"r²SCAN": "as an interstitial", "PBEsol": "as an interstitial", "RPBE": "as an interstitial", "optB86b-vdW": "as an interstitial"}}}, "run_times": ["r²SCAN relaxation of the perfect supercell, in our DFT code (144 atoms): 132 s on 16 vCPUs (AMD EPYC).", "r²SCAN single points at the full cutoff, on the fine mesh with a search for lower electronic states, and on the coarse mesh, in our DFT code, 6 runs (144 to 145 atoms): 1,451 to 4,187 s each on 32 vCPUs (AMD EPYC).", "single points in PBEsol, RPBE, optB86b-vdW, in our DFT code, 4 runs (144 to 145 atoms): 262 to 2,413 s each on 8 vCPUs (AMD EPYC).", "relaxations of a reference crystal or molecule in each functional, in our DFT code, 8 runs (1 to 16 atoms): 6 to 35 s each on 8 vCPUs (AMD EPYC).", "a search for single sites' forms with the learned potential PET-OMat-S 1.0, which only proposes structures, 2 runs (144 atoms): 44 to 95 s each on 4 vCPUs (Intel Xeon).", "r²SCAN relaxations of one site, in our DFT code, 2 runs (144 atoms): 130 to 249 s each on 8 vCPUs (AMD EPYC).", "a search for forms and paths with the learned potential PET-OMat-S 1.0, which only proposes structures (145 atoms): 760 s on 8 vCPUs (AMD EPYC).", "a stretch of the search for the lowest path, which is many r²SCAN relaxations and elastic bands, in our DFT code (145 atoms): 2,430 s on 16 vCPUs (AMD EPYC)."]}